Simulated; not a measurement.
{"formula": "IrAgZn2", "space_group": "P4/mmm", "property": "Mössbauer parameters", "of": {"nucleus": "193Ir"}, "method": {"name": "r²SCAN", "program": "dft", "known_error": "These runs use's own PAW data, which differ from the ground state's."}, "notes": ["Spin–orbit coupling is left out, which can move the gradients at and beside Ir. In our tests it moved some heavy elements' by next to nothing, and Bi's in Bi₂Se₃ by over half."], "structure": {"cell": {"a": 4.34, "c": 3.031}, "sites": [["Ir", "1a", 0, 0, 0], ["Ag", "1c", 0.5, 0.5, 0], ["Zn", "2e", 0, 0.5, 0.5]], "relaxed_in": "r²SCAN", "starting_structure": "a calculated one from the Alexandria database"}, "values": {"sites": {"Ir": {"isomer_shift_mm_per_s": -1.06, "quadrupole_splitting_mm_per_s": -2.12, "Vzz_1e21_V_per_m2": -13.7, "asymmetry": 0, "Vzz_axis": "along c"}}}, "ground_state": {"method": "r²SCAN", "program": "dft", "energy_above_hull_meV_per_atom": 56, "magnetic_order": "none"}, "notes_on_the_results": {"notes": ["The parameters are for atoms at rest. Velocities are for the γ ray of 73 keV. The splitting has the sign of eQVzz, for the ground level's tabulated quadrupole moment Q of +751 mb (Stone, IAEA, INDC(NDS)-0833, 2021).", "By Löwdin's projections in the DFT code, Ir's d orbitals hold 8.55 electrons, and dxy + dx²−y² − (dxz + dyz)/2 − dz² is +0.08, with z along the axis of Vzz. These counts move charge from anions to cations, so they compare only between sites with like neighbours, and to about 0.03 electron. A positive imbalance makes Vzz more positive, but uneven p orbitals, which aren't counted, often outweigh it.", "The isomer shift is against Ir metal, from the density at the nucleus by a straight line that is fitted to the measured shifts of 7 sites. So few sites make the known error itself unsure, and five of them are complex ions, which we calculated in salts of our own choice."]}, "run_times": {"this_property": ["r²SCAN single point with electric field gradients (4 atoms, 16,848 k-points): 78 s on 4 vCPUs (Intel Xeon).", "r²SCAN single point with electric field gradients on a coarser k-mesh as a check (4 atoms, 6,800 k-points): 13 s on 4 vCPUs (Intel Xeon).", "r²SCAN single point (4 atoms, 3,630 k-points): 20 s on 4 vCPUs (Intel Xeon).", "Together these used 7.4 vCPU-minutes."]}}